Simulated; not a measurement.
{"formula": "Sc2NiPt", "space_group": "Fm-3m", "property": "optical response and colour of a metal", "method": {"name": "r²SCAN", "program": "dft", "known_error": "In our tests on 21 metals, its reflectance near 633 nm missed the measured one by 4 percentage points in the median, but by 19 to 28 in copper, TiN and AuAl₂, and in an earlier test by 38 in VN."}, "notes": ["The spectrum is that of independent particles, without local fields or spin–orbit coupling. The free electrons' damping isn't calculated, but taken as 0.1 eV. The transitions between bands are smeared by 0.1 eV, and their lifetimes, which would smooth peaks and dips, are left out.", "A reflectance is a flat surface's at normal incidence, and the colour is that of its mirror reflection in daylight. They and ε are means over polarisations. The film is free-standing and has that mean ε, and the sunlight is AM1.5G. The sphere is far smaller than the wavelength, and a value for a range is a mean over photon energy. The dip is the lowest clear local minimum from 390 to 750 nm, and its place is only rough.", "The lowest plasmon is taken as the first energy at which ε₁ rises through zero with an ε₂ under 2, or under 5 if that zero is sharp. The strongest peak of energy loss can lie far higher. Over 8 eV ε₁ often grazes zero, so the plasmon can be many eV wide, and another zero could have counted. Its energy hasn't been tested against measurement."], "values": {"unscreened_plasma_energy_of_free_electrons_eV": 6.09, "lowest_plasmon_eV": 11.95, "interband_onset_eV": null, "reflectance_percent": {"450 nm": 28, "550 nm": 37, "633 nm": 47, "650 nm": 49}, "permittivity_at_633_nm": {"ε1": -2.8, "ε2": 7.2}, "dip_in_reflectance": {"wavelength_nm": 460, "reflectance_percent": 27}, "interband_ε2": {"0.5 eV": 53, "0.75 eV": 20, "1 eV": 11, "1.25 eV": 6.9, "1.5 eV": 6.6, "2 eV": 6.6, "3 eV": 7.6, "5 eV": 12}, "plasmonic_quality_−ε1/ε2_at_633_nm": 0.4, "colour_CIELAB": {"L*": 67, "a*": 6, "b*": 12, "C*": 14}, "sunlight_absorbed_by_an_opaque_piece_percent": 39, "daylight_through_a_10_nm_film_percent": 52, "absorption_of_a_small_sphere_in_water_um2_per_um3": {"400 to 700 nm": 24, "700 to 1350 nm": 8.0}, "mean_interband_ε2_from_800_to_2500_nm": 15}, "structure": {"cell": {"a": 6.444}, "sites": [["Sc", "8c", 0.25, 0.25, 0.25], ["Ni", "4a", 0, 0, 0], ["Pt", "4b", 0.5, 0.5, 0.5]], "relaxed_in": "r²SCAN", "starting_structure": "a calculated one from the Open Quantum Materials Database"}, "ground_state": {"method": "r²SCAN", "program": "dft", "energy_above_hull_meV_per_atom": 0, "magnetic_order": "none"}, "notes_on_the_results": {"notes": ["The mean ε₁ first rises through zero at 2.29 eV, but with an ε₂ of 6.7 that is too damped to count as a plasmon. The lowest zero that is sharp, or has little loss, is the plasmon at 11.95 eV.", "Up to 8 eV, the mean ε₂ of the transitions between bands has local peaks of 12 at 3.8 eV, 14 at 5.2 eV and 9.2 at 6.5 eV. It is already over 1 at 0.3 eV, the lowest energy that is looked at, so no onset is given. A clear window, in which it stays under 1 just above the plasmon, is looked for only where the plasmon lies under 5 eV.", "Between 0.5 and 5 eV, a small sphere of it in water absorbs with its most prominent peak at 2.04 eV, where its cross-section for each volume is 30 μm² per μm³ and ε is −2.0 + 7.0i. The sphere's plasmon needs ε₁ near −3.5 and a small ε₂."]}, "run_times": {"this_property": ["r²SCAN single point with independent-particle optics (4 atoms, 1,024 k-points, 41 empty bands): 2.3 min on 4 vCPUs (AMD EPYC)."]}}